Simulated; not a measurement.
{"formula": "ZrI2", "space_group": "P2_1/m", "property": "point defect", "of": {"defect": "Br on I's site", "site": ["I", "2e", 0.3877, 0.25, 0.8533]}, "method": {"name": "r²SCAN+rVV10 supercell at one k-point, searched from several starting structures in PBEsol, corrected for its size, and set against HSE06's band edges", "program": "VASP 6.6.1, with our DFT code for the band edges and the permittivity, and pydefect 0.10.1 for the correction"}, "notes": ["Br₂ and I₂ are taken as no richer than at 1000 K and 1 bar, and all else is at 0 K.", "An electron that might trap itself beside it wasn't sought. Only the nearest neighbours are listed, so longer bonds may be left out."], "caution": "The crystal's structure or ground state is in some doubt; see the notes after the results.", "values": {"host_band_gap_eV": 0.65, "stable_charges": [0], "transition_levels": [], "formation_energy_with_fermi_level_at_valence_band_top_eV": {"0": 0.09}, "formation_energy_with_fermi_level_in_mid_gap_eV": 0.09, "growth_for_these_energies": {"favours_the_defect": "most", "chemical_potentials_from_elements_at_0_K_eV": {"Br": -2.01, "I": -1.31}, "in_equilibrium_with": ["solid ZrBr₂ from our own calculations"]}}, "structure": {"cell": {"a": 6.863, "b": 3.75, "c": 15.07, "beta": 95.69}, "sites": [["Zr", "2e", 0.1866, 0.25, 0.497], ["Zr", "2e", 0.6877, 0.25, 0.0034], ["I", "2e", 0.1032, 0.25, 0.1092], ["I", "2e", 0.3877, 0.25, 0.8533], ["I", "2e", 0.5547, 0.25, 0.3908], ["I", "2e", 0.9494, 0.25, 0.6466]], "relaxed_in": "r²SCAN+rVV10", "starting_structure": "a measured one from the Crystallography Open Database"}, "ground_state": {"method": "r²SCAN+rVV10", "program": "our DFT code", "energy_above_hull_meV_per_atom": 0, "magnetic_order": "none"}, "notes_on_the_results": {"notes": ["Charges from +2 to −2 were calculated, in a supercell of 48 atoms whose images lie 10.2 Å apart. There, at one mean-value k-point, away from Γ, VASP relaxed 17 defect structures with PBEsol, and then, with r²SCAN+rVV10, the best at each charge that the defect held. A relaxation stops, often at its first step in the second functional, once it is predicted to gain under 4 meV more in the first or 8 meV in the second, and that gain is counted. One that runs out of steps may have up to 50 meV left. The size correction (after Kumagai and Oba) uses a static permittivity taken as 5 to 25 by axis. In our DFT code's perturbation theory with r²SCAN a polar vibration is too near zero in frequency to fix the permittivity, and that vibration is taken as real and very soft. That functional gives this crystal a direct gap of only 0.40 eV, so the permittivity is a rough one, from a coarse k-mesh that avoids the points of high symmetry. Of three sites it is on the one that is lowest at a charge of 0, by 0.00 and 0.00 eV in PBEsol. Its other charges were started only there, and on another site its levels may differ. Of the four sites that I has, only three were calculated.", "Aligned by the mean electrostatic potential, HSE06's valence-band top lies 0.23 eV below r²SCAN+rVV10's, and its conduction-band bottom 0.14 eV above r²SCAN+rVV10's, whose gap is 0.28 eV with the supercell's settings. These values leave out spin–orbit coupling, which hardly changes the ground state's gap. Unless it is said below, a deep level stays put while those edges move, so its depth changes by that edge's shift.", "The defect is neutral at every Fermi level, with no level in the gap.", "At a charge of 0, it has 3 Zr at 2.76 Å, where I had 3 Zr at 2.90 to 2.94 Å.", "The remaining notes are on the crystal's structure and ground state.", "In r²SCAN+rVV10, a gap as narrow as this crystal's is often half the real one, or less."], "on_the_method": {"known_error": "This sort of defect wasn't checked systematically, but donors' levels deeper than 0.1 eV were 0.4 eV from measured ones on average, and anion vacancies' 0.6 eV; formation energies were 0.5 eV off for Schottky and Frenkel pairs, nearly all in halides, and a like calculation of neutral oxygen vacancies was 0.8 eV off."}}, "run_times": {"this_property": ["Our DFT code, r²SCAN single point, 2 runs (12 atoms): 16 s (24 k-points) and 30 s (100 k-points) on 4 vCPUs (AMD EPYC).", "Our DFT code, r²SCAN single point with band energies (12 atoms, 60 k-points, bands at 126 k-points): 21 s on 16 vCPUs (AMD EPYC).", "Our DFT code, r²SCAN single point with band energies, 2 runs (12 atoms, 60 k-points): 29 s (bands at 24 k-points) and 29 s (bands at 15 k-points) on 4 vCPUs (AMD EPYC).", "Our DFT code, HSE06 single point with band energies, 3 runs (12 atoms, 40 k-points): from 3.2 min (bands at 9 k-points) to 3.4 min (bands at 8 k-points) on 32 vCPUs (AMD EPYC), summing to 9.8 min.", "Our DFT code, r²SCAN single point with band energies (12 atoms, 70 k-points, bands at 4 k-points): 17 s on 4 vCPUs (AMD EPYC).", "Our DFT code, r²SCAN DFPT permittivity and Born charges with their ground state (12 atoms, 24 k-points): 4.2 min on 16 vCPUs (AMD EPYC).", "Our DFT code, r²SCAN DFPT Γ-point phonons with their ground state (12 atoms, 24 k-points): 13 min on 16 vCPUs (AMD EPYC).", "pydefect, finite-size charge corrections, 12 runs: 2 to 3 s each on 4 vCPUs, summing to 25 s.", "Its runs, timed or not, include those on the perfect crystal, and any on an element, but not those behind its hull of competing phases."]}}